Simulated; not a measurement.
{"formula": "Cu5Ge", "space_group": "Cmmm", "property": "Raman spectrum", "method": {"name": "harmonic modes at Γ, from force constants by perturbation theory in r²SCAN", "program": "The DFT code, with our own scripts for the modes and their symmetries", "known_error": "In our tests on 8 metals, half of 23 measured Raman lines were met within 2.1%, but three were 13 to 15% off."}, "notes": ["The lines' areas aren't calculated.", "The k-points can move a metal's low modes far: in our tests a denser mesh raised one by half in one metal, and made a large imaginary one real in another."], "caution": "Some of these results are doubtful; see the notes after them.", "structure": {"cell": {"a": 3.673, "b": 10.711, "c": 3.671}, "sites": [["Cu", "2a", 0, 0, 0], ["Cu", "4i", 0, 0.3301, 0], ["Cu", "4j", 0, 0.1663, 0.5], ["Ge", "2c", 0.5, 0, 0.5]], "relaxed_in": "r²SCAN", "starting_structure": "a calculated one from the Alexandria database"}, "values": {"lines_allowed_by_symmetry": 6, "strongest_line_cm-1": null, "strongest_line_percent_of_area": null, "strongest_line_efficiency_1e-9_per_cm_per_sr": null, "total_efficiency_1e-9_per_cm_per_sr": null, "lines": [{"frequency_cm-1": 153, "symmetry": "B3g", "kinetic_energy_and_motion": "Cu 100%"}, {"frequency_cm-1": 153, "symmetry": "B1g", "kinetic_energy_and_motion": "Cu 100%"}, {"frequency_cm-1": 159, "symmetry": "Ag", "kinetic_energy_and_motion": "Cu 100%"}, {"frequency_cm-1": 168, "symmetry": "B3g", "kinetic_energy_and_motion": "Cu 100%"}, {"frequency_cm-1": 214, "symmetry": "Ag", "kinetic_energy_and_motion": "Cu 100%"}, {"frequency_cm-1": 216, "symmetry": "B1g", "kinetic_energy_and_motion": "Cu 100%"}], "optical_modes_by_where_symmetry_allows_them": {"Raman": "2Ag + 2B1g + 2B3g", "infrared": "3B1u + 3B2u + 3B3u"}}, "ground_state": {"method": "r²SCAN", "program": "dft", "energy_above_hull_meV_per_atom": 18, "magnetic_order": "none"}, "notes_on_the_results": {"notes": ["In r²SCAN the crystal has no gap, so any laser would be in resonance.", "A separate calculation of its harmonic spectrum, by frozen waves, found no imaginary mode at its own wavevectors."]}, "run_times": {"this_property": ["r²SCAN DFPT Γ-point phonons with their ground state (6 atoms, 1,200 k-points): 17 min on 16 vCPUs (Intel Xeon)."]}}